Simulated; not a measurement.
{"formula": "B2SeS2", "space_group": "I4_1md", "property": "surface energy and band edges", "of": {"face": "(1 1 1)", "terminations": ["half a plane of Se, with S at 0.33 Å beneath it as cut", "half a plane of Se, with B at 0.34 Å beneath it as cut"]}, "method": {"name": "r²SCAN on a slab, with HSE06 for the band edges that are marked so", "program": "dft", "known_error": "We haven't tested such a face's values against measurement."}, "notes": ["The cut leaves half of one plane on each side, and a face that ends in a whole plane can have very different values.", "The cut breaks 7.2 B–S (1.92 to 1.97 Å) and 2.4 B–Se (2.03 Å) bonds per nm², for the two new faces together.", "The slab's two sides differ, so its energy and stress are their means, and any pair of numbers is in the order of the terminations.", "The slab is bare and stoichiometric. A learned potential (PET-OMat) chose its cut and starting positions, from which r²SCAN relaxed it, with its middle held. A reconstruction may have been missed.", "The remaining notes are on the crystal's structure and ground state.", "The gap in r²SCAN is typically 20 to 30% too narrow, by our tests."], "caution": "Some of these results are doubtful; see the notes after them.", "values": {"mean_surface_energy_J_per_m2": 0.55, "ionisation_energy_eV": null, "electron_affinity_eV": null, "mean_tensile_surface_stress_averaged_over_directions_N_per_m": 0.1, "outer_atoms_move_out_from_slab_middle_A": [{"Se": -0.11}, {"Se": 0.5}]}, "structure": {"cell": {"a": 6.008, "c": 8.811}, "sites": [["B", "8b", 0, 0.2235, 0], ["Se", "4a", 0, 0, 0.6168], ["S", "8b", 0, 0.2641, 0.2163]], "relaxed_in": "r²SCAN", "starting_structure": "a calculated one from the Alexandria database", "slab": {"atoms": 180, "thickness_A": 17.2, "surface_cell": {"a": 10.66, "b": 16.07, "gamma": 104.0}}}, "ground_state": {"method": "r²SCAN", "program": "dft", "energy_above_hull_meV_per_atom": 59, "magnetic_order": "none"}, "notes_on_the_results": {"notes": ["Once relaxed, the slab seems to have an electric field inside, which tilts its levels from one face to the other. So its levels are unreliable, and aren't given as values.", "Relaxing forms new B–B bonds of 1.63 Å.", "It moves B atoms by up to 1.6 Å, so the values are of a face that has rearranged, and may no longer end as it was cut.", "The slab has a gap of at most 0.3 eV, because its faces have states of their own or charge passes between them. Moments or a larger reconstruction could widen the gap and lower the energy.", "Another cut of this face, which the learned potential puts about as low or lower, wasn't calculated to the end or failed a check."]}, "run_times": {"this_property": ["The learned potential PET-OMat, first guess at the structure, which DFT may not use (10 atoms): 12 s on 4 vCPUs (Intel Xeon).", "The learned potential PET-OMat, screening and relaxations of candidate slabs, 3 runs (at most 128 atoms): from 93 s (1 face) to 6.5 min (12 faces) on 16 vCPUs, summing to 11 min.", "r²SCAN relaxation in a fixed cell, 7 runs (cell with vacuum): from 16 s (30 atoms, 9 k-points, 5 steps) to 6.5 min (180 atoms, 6 k-points, 8 steps) on 16 vCPUs, summing to 15 min.", "r²SCAN single point, 7 runs: from 5 s (10 atoms, 96 k-points) to 24 s (40 atoms, 12 k-points, cell with vacuum) on 4 vCPUs (AMD EPYC), summing to 85 s.", "r²SCAN single point, 13 runs: from 9 s (20 atoms, 52 k-points) to 7.5 min (180 atoms, 24 k-points, cell with vacuum) on 16 vCPUs, summing to 25 min.", "r²SCAN single point with band energies, 3 runs (cell with vacuum): from 36 s (50 atoms, 16 k-points, bands at 20 k-points) to 11 min (180 atoms, 24 k-points, bands at 14 k-points) on 16 vCPUs (AMD EPYC), summing to 12 min.", "r²SCAN single point with band energies (10 atoms, 75 k-points, bands at 1 k-point): 4 s on 4 vCPUs (AMD EPYC).", "HSE06 single point with band energies (10 atoms, 75 k-points, bands at 2 k-points): 22 s on 16 vCPUs (AMD EPYC).", "HSE06 single point, 3 runs (4 k-points, cell with vacuum): from 23 s (30 atoms) to 10 min (120 atoms) on 16 vCPUs (AMD EPYC), summing to 11 min.", "Together these used 20 vCPU-hours.", "These runs were for 4 cuts of its faces together."]}}